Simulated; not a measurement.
{"formula": "YVFe2", "space_group": "P4/mmm", "property": "magnetic moments under pressure", "method": {"name": "r²SCAN, from cells of slightly less and more volume with the shape and atoms relaxed, at 0 K", "program": "dft", "known_error": "In our tests of r²SCAN on three strongly magnetic metals, the net moment's fall with pressure was within 12% of the measured one in two of them, but three times too small in YFe₂, and in 29 crystals whose d ln m/d ln V was 1 or more, another meta-GGA found no magnetic order in half, and typically differed by a factor of two in the rest."}, "notes": ["The remaining notes are on the crystal's structure and ground state.", "r²SCAN puts the magnetic metals Cr, Fe and Co too low in energy beside many of their compounds, so one that has been made can seem unstable, most of all where that element is among its competing phases.", "r²SCAN can give a metal moments that are too large, or that the real one lacks, and can choose the wrong order."], "structure": {"cell": {"a": 3.103, "c": 6.812}, "sites": [["Y", "1a", 0, 0, 0], ["V", "1b", 0, 0, 0.5], ["Fe", "2h", 0.5, 0.5, 0.3106]], "relaxed_in": "r²SCAN", "starting_structure": "a guess, made by putting other elements into a known structure and scaling its cell"}, "values": {"log_moment_slope_with_log_volume": 1.13, "hydrostatic_bulk_modulus_GPa": 85.6}, "ground_state": {"method": "r²SCAN", "program": "dft", "energy_above_hull_meV_per_atom": 265, "magnetic_order": "ferrimagnetic"}, "notes_on_the_results": {"notes": ["With 2% less and more volume (steps of 0.02 in ln V), and the shape and atoms relaxed, in the same magnetic order, the pressure changes by +1.79 and −1.64 GPa, which is a bulk modulus of 85.6 GPa. Each 1% of volume changes a by 0.39% and c by 0.22%.", "The integral of the spin density's size, which is 1.98 μB per atom, changes by −2.31% when squeezed and by +2.20% when stretched, so d ln m/d ln V is 1.13. The net moment changes by −0.025 and +0.026 μB per formula unit."]}, "run_times": {"this_property": ["r²SCAN relaxation in a fixed cell, 5 runs (4 atoms, 3,150 k-points, spin-polarised): from 11 s (1 step) to 16 s (3 steps) on 16 vCPUs (AMD EPYC), summing to 72 s."]}}